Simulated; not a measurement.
{"formula": "Na2SrAl4Si4O16", "space_group": "Iba2", "property": "band gap under pressure", "method": {"name": "r²SCAN, from cells of slightly less and more volume with the shape and atoms relaxed, at 0 K", "program": "dft", "known_error": "In our tests of r²SCAN on nine mostly stiff crystals without moments, the gap's dE/d ln V was on average 1.0 eV from the measured one and its dE/dP 7 meV per GPa, though a soft crystal's error per GPa can be many times that."}, "notes": ["The remaining notes are on the crystal's structure and ground state.", "The gap in r²SCAN is typically 20 to 30% too narrow, by our tests."], "caution": "Some of these results are doubtful; see the notes after them.", "values": {"gap_slope_with_pressure_meV_per_GPa": null, "gap_slope_with_log_volume_eV": null, "least_direct_gap_slope_with_log_volume_eV": null, "hydrostatic_bulk_modulus_GPa": 68.1}, "structure": {"cell": {"a": 8.416, "b": 9.863, "c": 16.753}, "sites": [["Na", "8c", 0.0385, 0.177, 0], ["Sr", "4a", 0, 0, 0.2503], ["Al", "8c", 0.0692, 0.3078, 0.3411], ["Al", "8c", 0.2232, 0.4527, 0.0936], ["Si", "8c", 0.0758, 0.2998, 0.6585], ["Si", "8c", 0.237, 0.4475, 0.9062], ["O", "8c", 0.0028, 0.2799, 0.7464], ["O", "8c", 0.0529, 0.354, 0.0939], ["O", "8c", 0.0779, 0.357, 0.9083], ["O", "8c", 0.1143, 0.1427, 0.3735], ["O", "8c", 0.1197, 0.1458, 0.6305], ["O", "8c", 0.2169, 0.0038, 0.4964], ["O", "8c", 0.2249, 0.405, 0.6567], ["O", "8c", 0.2265, 0.4235, 0.3459]], "relaxed_in": "r²SCAN", "starting_structure": "a measured one from the Crystallography Open Database"}, "ground_state": {"method": "r²SCAN", "program": "dft", "energy_above_hull_meV_per_atom": 0, "band_gap_eV": 5.49, "magnetic_order": "none"}, "notes_on_the_results": {"notes": ["With 2% less and more volume (steps of 0.02 in ln V), and the shape and atoms relaxed, the pressure changes by +1.42 and −1.31 GPa, which is a bulk modulus of 68.1 GPa. Each 1% of volume changes a by 0.63%, b by 0.13% and c by 0.24%.", "The r²SCAN gap changes by +65 meV when squeezed and by −93 meV when stretched. Those make no single slope. The squeezed side alone gives a dE/d ln V of −3.26 eV and the stretched side −4.63, and neither counts as a result.", "The least direct gap changes by +65 meV when squeezed and by −93 meV when stretched. Those make no single slope. The squeezed side alone gives a dE/d ln V of −3.26 eV and the stretched side −4.63, and neither counts as a result.", "Its elastic constants didn't settle whether the structure is mechanically stable, and these results are for it with its symmetry kept."]}, "run_times": {"this_property": ["r²SCAN relaxation in a fixed cell, 6 runs (54 atoms, 72 k-points): from 56 s (4 steps) to 1.9 min (5 steps) on 16 vCPUs, summing to 8.0 min.", "r²SCAN single point with band energies, 3 runs (54 atoms, 16 k-points, bands at 22 k-points): 29 to 83 s each on 16 vCPUs (Intel Xeon), summing to 2.5 min.", "Together these used 2.8 vCPU-hours."]}}